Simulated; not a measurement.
{"material": "amorphous Zn₀.₉Si₀.₁O₁.₁ on 4H-SiC", "family": "amorphous insulators on GaN and silicon carbide", "design": {"channel": "4H-SiC", "host": "Zn", "guest": "Si", "share": 0.1, "nitrogen": 0}, "what": "one cell of amorphous Zn₀.₉Si₀.₁O₁.₁", "formula": "Zn58O72Si7", "method": "Quenched from the melt with the learned potential PET-MAD, which also gave the vibrations, and relaxed with its cell in r²SCAN (our DFT code). The gap with vibrations is from one snapshot, so its difference from the gap at rest is noisy. A gap is at Γ. It passes over one filled level for every 20 anions, and up to as many empty ones that are spread over fewer than ten atoms. The optical permittivity is from r²SCAN in VASP.", "check_against_measurements": {"summary": "Barriers for holes were compared with 18 photoemission values from three groups, mostly of simple oxides on GaN. A change of insulator within one group's values was 0.63 eV off, against 1.03 eV for predicting no change, but among the metal oxides alone it was hardly better than predicting no change. Barriers for electrons failed the same check (1.6 eV off, no better than no change), and oxynitrides, the interface's own dipole and the other properties are unchecked.", "properties": {"barrier for holes": {"bar": "missed, with an error in a change of 0.63 eV, where 0.5 was allowed and predicting no change gives 1.03", "least_change_taken_as_resolved": "0.65 eV"}}, "failed": {"barrier for electrons": "an error in a change of 1.63 eV, against a bar of 0.50 and 1.60 for predicting no change"}}, "known_limit": "Against 12 measured cases on GaN and SiC, ten of this method's conduction edges were within about 0.8 eV, as often high as low. MgO's was about 3 eV too low, and that of an oxide of Al and Ti 1.5 eV too high. So a change in the barrier for electrons between insulators was no better than predicting none.", "caveats": ["By our own rule, a cell is partly crystallised if its cations' strongest Bragg peak is over half a perfect crystal's. Glassy ones have 0.15 to 0.4 of it, and some lie between.", "The hybrid's gaps of these glasses can miss those of real films by about 2 eV either way. Silica's is 9.9 eV against a measured 8.9 (Afanas'ev and Stesmans, 2000), and MgO's barriers on GaN are 2.3 eV for holes and 0.1 for electrons, against a measured 1.2 and 2.8 (Supardan and colleagues, 2019)."], "quench_ps": 15.6, "partly_crystallised": false, "density_g_cm3": 4.955, "optical_permittivity_zz": 3.775, "gap_ev": {"r2scan": 1.616, "hse06": 2.85, "dielectric_dependent_pbe0": 3.722, "dielectric_dependent_pbe0_with_vibrations": 3.646}, "cations": {"Si": {"anions_around": 4.0, "median_bond_angstrom": 1.627}, "Zn": {"anions_around": 4.0, "median_bond_angstrom": 1.981}}, "largest_force_left_ev_angstrom": 0.037, "structure_from_learned_potential": {"lattice_angstrom": [[12.01, 0.0, 0.0], [0.0, 12.01, 0.0], [0.0, 0.0, 12.01]], "sites_fractional": [["O", 0.8552, 0.3131, 0.5987], ["Zn", 0.5702, 0.4469, 0.6492], ["O", 0.6379, 0.3963, 0.7891], ["O", 0.4126, 0.8208, 0.9585], ["Zn", 0.3829, 0.946, 0.2983], ["O", 0.0395, 0.8472, 0.062], ["Zn", 0.0004, 0.2484, 0.0476], ["Zn", 0.7402, 0.8413, 0.8227], ["Zn", 0.428, 0.6097, 0.4949], ["O", 0.7042, 0.7772, 0.3976], ["Zn", 0.3096, 0.4583, 0.6699], ["O", 0.5099, 0.1558, 0.7697], ["O", 0.4285, 0.5477, 0.9251], ["O", 0.211, 0.6927, 0.0177], ["Zn", 0.9226, 0.7326, 0.0806], ["O", 0.8302, 0.5211, 0.4608], ["Zn", 0.5557, 0.3878, 0.3672], ["Zn", 0.5085, 0.0743, 0.6226], ["Zn", 0.1668, 0.0562, 0.9257], ["O", 0.6798, 0.7993, 0.676], ["Si", 0.1843, 0.6821, 0.702], ["O", 0.9016, 0.4588, 0.2314], ["Si", 0.759, 0.1554, 0.046], ["O", 0.2087, 0.4077, 0.9731], ["Zn", 0.1197, 0.7893, 0.9231], ["O", 0.7419, 0.2175, 0.9251], ["Zn", 0.2361, 0.7968, 0.4464], ["O", 0.2808, 0.6296, 0.4353], ["Zn", 0.6758, 0.655, 0.0273], ["O", 0.4117, 0.2732, 0.3688], ["O", 0.6819, 0.5654, 0.6191], ["O", 0.3411, 0.3524, 0.7849], ["Zn", 0.0468, 0.7802, 0.3049], ["Zn", 0.2024, 0.8188, 0.125], ["O", 0.5224, 0.3455, 0.5274], ["Zn", 0.2519, 0.6134, 0.2735], ["Zn", 0.2446, 0.0581, 0.4786], ["Zn", 0.5257, 0.0108, 0.8471], ["Zn", 0.3721, 0.3997, 0.9385], ["O", 0.5116, 0.3243, 0.994], ["Zn", 0.1379, 0.5504, 0.0402], ["Zn", 0.5413, 0.853, 0.6238], ["O", 0.0998, 0.3179, 0.6938], ["Zn", 0.6998, 0.9902, 0.4286], ["Zn", 0.7625, 0.6703, 0.5165], ["Zn", 0.7793, 0.8255, 0.2529], ["O", 0.0402, 0.6414, 0.4126], ["O", 0.1122, 0.1265, 0.5365], ["O", 0.4969, 0.5361, 0.3538], ["O", 0.5065, 0.756, 0.4975], ["O", 0.7618, 0.7805, 0.0852], ["Zn", 0.2243, 0.3557, 0.1282], ["O", 0.9414, 0.3624, 0.9616], ["O", 0.6364, 0.3431, 0.2433], ["O", 0.5488, 0.9283, 0.3577], ["Zn", 0.4783, 0.1782, 0.0671], ["O", 0.3816, 0.6071, 0.1716], ["Zn", 0.3309, 0.8688, 0.8115], ["Zn", 0.1771, 0.3292, 0.8335], ["Zn", 0.1408, 0.2952, 0.5381], ["Zn", 0.9435, 0.5807, 0.856], ["Zn", 0.6001, 0.0215, 0.2196], ["O", 0.1823, 0.5554, 0.6529], ["Zn", 0.9141, 0.3785, 0.4552], ["O", 0.3, 0.7112, 0.7674], ["O", 0.4298, 0.0414, 0.9824], ["O", 0.4439, 0.5517, 0.6483], ["O", 0.162, 0.7699, 0.6032], ["Zn", 0.4455, 0.6385, 0.7892], ["O", 0.075, 0.6951, 0.7911], ["Zn", 0.9062, 0.5899, 0.3358], ["O", 0.2012, 0.7673, 0.273], ["Zn", 0.1209, 0.1333, 0.2208], ["Zn", 0.0575, 0.4135, 0.2757], ["O", 0.636, 0.9993, 0.5723], ["O", 0.3841, 0.163, 0.5653], ["O", 0.4539, 0.0958, 0.2413], ["Zn", 0.8445, 0.0598, 0.8463], ["O", 0.3484, 0.2583, 0.1551], ["Si", 0.402, 0.2848, 0.5059], ["O", 0.0831, 0.1062, 0.0479], ["Zn", 0.1469, 0.5471, 0.4877], ["O", 0.8548, 0.0254, 0.5023], ["O", 0.9806, 0.5965, 0.0127], ["O", 0.8783, 0.7646, 0.5872], ["O", 0.8814, 0.4651, 0.7672], ["O", 0.8742, 0.9271, 0.7601], ["O", 0.2948, 0.3601, 0.5355], ["O", 0.6024, 0.6649, 0.8724], ["O", 0.7285, 0.4821, 0.0023], ["Zn", 0.9456, 0.3151, 0.7428], ["O", 0.3234, 0.9309, 0.4424], ["Zn", 0.0069, 0.0201, 0.4376], ["O", 0.8351, 0.7039, 0.8396], ["Zn", 0.7923, 0.3396, 0.2567], ["Zn", 0.5903, 0.2587, 0.8594], ["Zn", 0.8061, 0.4667, 0.6225], ["O", 0.1696, 0.4991, 0.1948], ["O", 0.2498, 0.1346, 0.3187], ["O", 0.9075, 0.7296, 0.2471], ["Si", 0.3633, 0.1904, 0.2708], ["O", 0.7535, 0.9899, 0.2751], ["O", 0.9482, 0.1585, 0.7803], ["O", 0.8383, 0.2209, 0.1359], ["O", 0.0765, 0.8818, 0.4286], ["O", 0.8318, 0.0374, 0.024], ["Zn", 0.9781, 0.9904, 0.0981], ["Zn", 0.7942, 0.9133, 0.6156], ["O", 0.336, 0.9141, 0.1448], ["Si", 0.499, 0.6079, 0.2371], ["O", 0.5553, 0.908, 0.1068], ["Zn", 0.3554, 0.1935, 0.7554], ["O", 0.5208, 0.7355, 0.2763], ["Si", 0.4331, 0.9201, 0.0488], ["Zn", 0.7931, 0.3786, 0.8845], ["Zn", 0.6102, 0.4123, 0.1034], ["O", 0.4462, 0.9371, 0.7222], ["O", 0.0737, 0.4021, 0.4379], ["O", 0.9976, 0.0394, 0.2628], ["Zn", 0.0864, 0.1402, 0.7019], ["Zn", 0.7066, 0.651, 0.7493], ["Zn", 0.8897, 0.4713, 0.0707], ["O", 0.6375, 0.1288, 0.0968], ["Zn", 0.0189, 0.763, 0.5215], ["O", 0.1903, 0.917, 0.8639], ["Zn", 0.8585, 0.1182, 0.2744], ["Zn", 0.9432, 0.7832, 0.7397], ["Zn", 0.3709, 0.6675, 0.0172], ["O", 0.5941, 0.5731, 0.1481], ["Si", 0.5686, 0.7973, 0.3852], ["Zn", 0.5853, 0.5018, 0.8984], ["O", 0.0873, 0.2847, 0.1831], ["Zn", 0.6975, 0.9176, 0.0284], ["Zn", 0.8374, 0.1758, 0.5334], ["O", 0.2108, 0.1583, 0.8113], ["O", 0.8503, 0.2436, 0.3775], ["O", 0.6757, 0.9732, 0.8798]]}, "structure_after_r2scan": {"lattice_angstrom": [[12.052, 0.02, -0.294], [0.02, 12.119, -0.245], [-0.294, -0.245, 11.807]], "sites_fractional": [["O", 0.8498, 0.328, 0.5954], ["Zn", 0.5746, 0.4637, 0.6551], ["O", 0.6354, 0.4093, 0.7991], ["O", 0.3998, 0.8148, 0.9584], ["Zn", 0.3922, 0.9477, 0.2998], ["O", 0.0309, 0.8426, 0.0521], ["Zn", 0.9962, 0.2376, 0.0473], ["Zn", 0.7631, 0.8868, 0.8408], ["Zn", 0.4281, 0.6164, 0.5014], ["O", 0.707, 0.7743, 0.3957], ["Zn", 0.3126, 0.4623, 0.6695], ["O", 0.5068, 0.1516, 0.7789], ["O", 0.438, 0.5523, 0.9322], ["O", 0.2061, 0.6911, 0.0198], ["Zn", 0.9076, 0.7348, 0.0591], ["O", 0.8226, 0.5249, 0.4571], ["Zn", 0.5613, 0.3844, 0.3755], ["Zn", 0.5115, 0.0758, 0.625], ["Zn", 0.1893, 0.0589, 0.9263], ["O", 0.6953, 0.8238, 0.6899], ["Si", 0.1815, 0.6809, 0.7009], ["O", 0.8982, 0.4527, 0.2286], ["Si", 0.7579, 0.1527, 0.0279], ["O", 0.2161, 0.4123, 0.9758], ["Zn", 0.1268, 0.794, 0.9207], ["O", 0.736, 0.2242, 0.9142], ["Zn", 0.2335, 0.8009, 0.4465], ["O", 0.279, 0.6331, 0.4399], ["Zn", 0.7111, 0.6134, 0.1031], ["O", 0.4186, 0.2691, 0.3696], ["O", 0.6853, 0.5836, 0.6314], ["O", 0.3447, 0.356, 0.7832], ["Zn", 0.0409, 0.7701, 0.3004], ["Zn", 0.189, 0.8194, 0.1306], ["O", 0.5264, 0.3492, 0.5372], ["Zn", 0.2513, 0.6101, 0.2758], ["Zn", 0.2474, 0.0595, 0.4708], ["Zn", 0.52, 0.0109, 0.855], ["Zn", 0.3783, 0.4079, 0.9424], ["O", 0.5062, 0.3171, 0.9967], ["Zn", 0.1372, 0.551, 0.0445], ["Zn", 0.5523, 0.8593, 0.6312], ["O", 0.1049, 0.3234, 0.6902], ["Zn", 0.6953, 0.999, 0.4261], ["Zn", 0.7626, 0.6737, 0.5181], ["Zn", 0.7768, 0.8269, 0.2507], ["O", 0.0331, 0.6424, 0.4119], ["O", 0.1177, 0.132, 0.5234], ["O", 0.4901, 0.5278, 0.3662], ["O", 0.517, 0.7559, 0.5028], ["O", 0.7401, 0.7619, 0.0905], ["Zn", 0.2245, 0.3528, 0.1291], ["O", 0.9432, 0.347, 0.9502], ["O", 0.6401, 0.3296, 0.2545], ["O", 0.5506, 0.9214, 0.3576], ["Zn", 0.4748, 0.1729, 0.0608], ["O", 0.3767, 0.5915, 0.1731], ["Zn", 0.3274, 0.871, 0.7974], ["Zn", 0.1855, 0.3332, 0.8332], ["Zn", 0.1449, 0.2987, 0.5301], ["Zn", 0.9475, 0.5942, 0.8544], ["Zn", 0.6084, 0.0156, 0.1933], ["O", 0.1808, 0.5541, 0.6505], ["Zn", 0.9109, 0.3825, 0.4556], ["O", 0.2973, 0.71, 0.7717], ["O", 0.4084, 0.0361, 0.983], ["O", 0.4429, 0.5569, 0.6529], ["O", 0.1616, 0.77, 0.6047], ["Zn", 0.4446, 0.6461, 0.7963], ["O", 0.0736, 0.6939, 0.7874], ["Zn", 0.8984, 0.5889, 0.332], ["O", 0.195, 0.7603, 0.2741], ["Zn", 0.1243, 0.1286, 0.2158], ["Zn", 0.0555, 0.409, 0.2746], ["O", 0.64, 0.0082, 0.5735], ["O", 0.3885, 0.1689, 0.5675], ["O", 0.463, 0.0931, 0.2368], ["Zn", 0.8946, 0.0847, 0.8408], ["O", 0.3471, 0.2517, 0.1518], ["Si", 0.4072, 0.2875, 0.5077], ["O", 0.0879, 0.1006, 0.0391], ["Zn", 0.145, 0.5514, 0.483], ["O", 0.8579, 0.0282, 0.5026], ["O", 0.9787, 0.5895, 0.0163], ["O", 0.8807, 0.7699, 0.5898], ["O", 0.8781, 0.4746, 0.7732], ["O", 0.8905, 0.9408, 0.766], ["O", 0.2982, 0.3608, 0.5313], ["O", 0.5945, 0.6816, 0.871], ["O", 0.7284, 0.4735, 0.0185], ["Zn", 0.9541, 0.3345, 0.7382], ["O", 0.3244, 0.9308, 0.4406], ["Zn", 0.004, 0.0198, 0.4289], ["O", 0.8482, 0.7276, 0.8613], ["Zn", 0.7964, 0.3303, 0.2568], ["Zn", 0.5843, 0.2707, 0.8554], ["Zn", 0.8025, 0.4786, 0.6221], ["O", 0.165, 0.4937, 0.1979], ["O", 0.259, 0.1287, 0.3122], ["O", 0.9, 0.7238, 0.2367], ["Si", 0.3699, 0.1848, 0.2665], ["O", 0.7515, 0.9897, 0.2735], ["O", 0.9427, 0.1693, 0.7272], ["O", 0.8369, 0.2159, 0.1297], ["O", 0.0715, 0.8807, 0.4256], ["O", 0.8466, 0.0525, 0.9901], ["Zn", 0.9786, 0.9895, 0.083], ["Zn", 0.802, 0.9229, 0.6146], ["O", 0.3162, 0.9194, 0.1451], ["Si", 0.4921, 0.5935, 0.2484], ["O", 0.5317, 0.8956, 0.1133], ["Zn", 0.3556, 0.1981, 0.7479], ["O", 0.5164, 0.7225, 0.2807], ["Si", 0.4114, 0.9186, 0.051], ["Zn", 0.7901, 0.3803, 0.8793], ["Zn", 0.6048, 0.3905, 0.111], ["O", 0.4427, 0.9372, 0.717], ["O", 0.0697, 0.406, 0.4386], ["O", 0.9983, 0.0391, 0.2519], ["Zn", 0.0966, 0.1498, 0.6895], ["Zn", 0.7114, 0.6828, 0.7633], ["Zn", 0.9046, 0.4589, 0.066], ["O", 0.6393, 0.1245, 0.0786], ["Zn", 0.0166, 0.7692, 0.5211], ["O", 0.1912, 0.9175, 0.8577], ["Zn", 0.8582, 0.115, 0.2699], ["Zn", 0.9442, 0.7903, 0.7452], ["Zn", 0.3636, 0.6647, 0.022], ["O", 0.5903, 0.5465, 0.1711], ["Si", 0.5715, 0.7938, 0.3874], ["Zn", 0.5978, 0.525, 0.9123], ["O", 0.0906, 0.2801, 0.1816], ["Zn", 0.6086, 0.8066, 0.9909], ["Zn", 0.8547, 0.178, 0.5518], ["O", 0.2155, 0.1608, 0.8092], ["O", 0.8625, 0.2386, 0.3792], ["O", 0.6432, 0.9378, 0.9153]]}, "run_times": ["r²SCAN and HSE06 on the channel's crystal in our DFT code (8 atoms): 8 s on 16 vCPUs (Intel Xeon).", "melt, quench and vibrations of the glass with PET-MAD, 6 runs (137 atoms): 2,350 to 3,089 s each on 4 vCPUs (AMD EPYC).", "r²SCAN relaxation of the glass in our DFT code, 6 runs (137 atoms): 147 to 1,502 s each on 16 vCPUs (AMD EPYC, Intel Xeon).", "levels of the glass in our DFT code, once with HSE06 and twice with dielectric-dependent PBE0, 6 runs (137 atoms): 474 to 1,198 s each on 16 vCPUs (AMD EPYC, Intel Xeon).", "melt and quench of the insulator on the channel with PET-MAD, 10 runs (308 atoms): 936 to 1,914 s each on 16 vCPUs (AMD EPYC, Intel Xeon).", "r²SCAN relaxation of the stack in our DFT code, 10 runs (404 atoms): 224 to 579 s each on 16 vCPUs (AMD EPYC, Intel Xeon)."]}